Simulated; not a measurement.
{"step": "Ru(acac)2(CO)2* → Ru(CH3C(O)CHC(CH2)O)(acac)(CO)2* + H*", "covered_by": "Si*, 10 in the cell, or 5.9 a nm²", "abbreviations": {"acac": "acetylacetonate, C5H7O2"}, "face": "Ru(10-15)", "about": "Part of a network of reactions for the thermal atomic layer deposition of Ru on itself. The slab was cut from the crystal at rev-vdW-DF2's lattice (a = 2.711, c = 4.276 Å), and is 7.2 Å thick, with its lowest 50% of atoms held. It has narrow (0001) terraces, between steps of both close-packed sorts. In rev-vdW-DF2's tests of this slab with Cl, CO and an adatom, a finer k-mesh than the energies' moved an energy of adsorption by up to 0.01 eV (0.6%), a wider cell (where the site was the same) by 0.01 eV (0.6%), and more held layers by 0.13 eV (7.0%), where the percentages are of those energies' mean size.", "method": "Plane-wave PAW DFT in our DFT code. rev-vdW-DF2 made the structures and vibrations, from starts that learned potentials proposed, and r²SCAN+rVV10, optB88-vdW and RPBE are single points on those structures. optB88-vdW is close kin to rev-vdW-DF2, so their agreement shows little. RPBE has no dispersion, so it binds large fragments too weakly, to the slab and to each other. A star marks what is adsorbed. Energies are electronic, with no zero-point energy unless they say so. PET-MAD ran with D3 dispersion. The slab is Ru100, with its lowest 50 atoms held, in a cell of 1.69 nm² by 27.5 Å, with a dipole correction. Its k-mesh is 2×2 shifted for structures and 2×2 shifted for energies, which are extrapolated from a Gaussian smearing of 0.2 eV. Each energy had a search for lower electronic states. rev-vdW-DF2's also tested for a magnet, and the other methods have spin only where it found one. In a bond or a structure the slab's atoms are marked (s) and the layer's (l), and z is from the slab's highest atom under the layer alone. Atoms count as bonded within 1.22 times the sum of their covalent radii plus 0.1 Å, and hollows of different stacking aren't told apart. Wavenumbers are with the slab held still, so by the reduced mass the stretch of a bond to one of its atoms is too low, by up to about half where that atom is much the lighter. The layer is held still too, so the stretch of a heavy atom's bond to one of its light atoms can be several times too low. The layer serves as the surface. Its atoms stay near their places in the lowest arrangement found in which all touch the slab, and none of the slab's moves by over about 1.8 Å. Each energy is taken against that layer alone. Whatever the equation names is added to the whole layer. Whether such a layer would form, or last at a process's temperature, isn't tested here. Each reactant and product is at its lowest found, in a cell of its own with the whole layer.", "the_layer_alone_in_rev-vdW-DF2": {"copies_by_their_bonds": {"Si to 5 Ru": 10}, "contacts_of_bonding_length_between_copies": {"Si–Si": 10}}, "search": "The learned potential PET-MAD began 18 scans and 40 guesses with the bonds half made, and refined the lowest. DFT tried 3 of its lowest paths, and a lower one may exist. Moves between sites are taken to be faster than the step.", "known_errors": ["Against 15 barriers of small molecules on Ru, Rh, Ir and NiAl, derived from measurements (three are those of functionals that match molecular beams, one of them RPBE), the mean absolute error was 0.41 eV (46% of the mean size) in rev-vdW-DF2, 0.50 (55%) in r²SCAN+rVV10, 0.35 (39%) in optB88-vdW and 0.16 (18%) in RPBE. On average rev-vdW-DF2 put the 7 from the gas 0.56 eV (77%) too low, the 5 splittings on the surface 0.29 eV (31%) too low and the 3 recombinations 0.28 eV (22%) too high. In rev-vdW-DF2, 29 differences between them of over 0.2 eV (0.87 on average) were 58% off, and 86% had the right sign. So rev-vdW-DF2 missed our pass mark (0.2 eV and 25%, with differences under 50% off and 85% right in sign). RPBE met it. Trends between faces are barely tested. No measured case had a halogen, a precursor or a large ligand, or was on Mo or a silicide.", "In all 26 whole reactions that were checked against tabulated enthalpies (of metal halides, carbonyls and RuO₄), all four methods put the way from the gaseous precursor to the film too far uphill, by a mean 1.6 to 1.9 eV a molecule (47% to 57% of the mean size). Their spread doesn't show this error, and how it's shared among the steps is unknown.", "That check is of clean faces. Among spectators only two values were checked, water's binding among O on Ru and CO's barrier to burning among O on Rh (with 0.44 of a layer, against the measured 0.5), and the mean absolute error was 0.18 eV (20% of the mean size) in rev-vdW-DF2, 0.33 (37%) in r²SCAN+rVV10, 0.18 (21%) in optB88-vdW and 0.27 (30%) in RPBE. These are too few for a pass.", "A lower arrangement may exist. A fragment that is no step's reactant has seldom had such a start.", "Of 161 random states and tops on covered faces, a search twice as long from another seed found one lower by over 0.1 eV for 29 (18%), by 1.12 eV at most, and only a higher one for 25. It found one for 1 of the 2 that had none.", "In 14 random cases with no spin in the narrower cells, VASP's r²SCAN+rVV10 gave the saddles' heights over their two ends within 0.008 eV of this program's on average (1.0% of their mean size), and 0.04 eV at worst."], "outcome": "The top is a saddle that was converged on DFT's forces, with a negative curvature along its mode. DFT relaxations from its two sides gave the structures before and after it. Those could stop at 0.05 eV/Å, so either may be a shelf and no true minimum.", "top_above_the_reactants_eV": {"covered": {"rev-vdW-DF2": 0.4, "r²SCAN+rVV10": 0.41, "optB88-vdW": 0.49, "RPBE": 0.7, "range": "0.30 eV, 60% of their mean size (0.09 eV without RPBE)"}, "clean": {"rev-vdW-DF2": 0.51, "r²SCAN+rVV10": 0.34, "optB88-vdW": 0.56, "RPBE": 1.11}}, "top_above_the_free_molecule_eV": {"covered": {"rev-vdW-DF2": -1.47, "r²SCAN+rVV10": -1.99, "optB88-vdW": -1.47, "RPBE": 1.58, "range": "3.57 eV, 219% of their mean size (0.52 eV without RPBE)", "signs": "differ, but only by RPBE's"}, "clean": {"rev-vdW-DF2": -3.11, "r²SCAN+rVV10": -3.93, "optB88-vdW": -2.97, "RPBE": 0.76}}, "rise_of_the_top_from_the_clean_face_eV": {"rev-vdW-DF2": 1.64, "r²SCAN+rVV10": 1.94, "optB88-vdW": 1.5, "RPBE": 0.83, "range": "1.11 eV, 75% of their mean size (0.44 eV without RPBE)", "signs": "agree"}, "rates": {"about": "By transition-state theory, at kT/h over the highest in free energy of the top and the two sides, with no tunnelling, diffusion or count of equivalent paths. Where two fragments meet, a constant is per site, and is to be multiplied by both coverages. The adsorbate's atoms vibrate harmonically on a rigid slab, with imaginary modes and those under 50 cm⁻¹ raised to that, which understates the entropy of what is loosely bound. They leave out the layer's own vibrations and the entropy of its arrangements. The products apart have no energy here, so no rise to them is counted.", "°C": [200, 300, 400], "forward": {"rev-vdW-DF2_zero_point_change_to_the_top_eV": -0.17, "rev-vdW-DF2_prefactor_over_the_top_at_300_°C_per_s": "4.5e+11", "log10_rate_constant_per_s": {"rev-vdW-DF2": [9.2, 9.6, 10.0], "r²SCAN+rVV10": [9.1, 9.6, 9.9], "optB88-vdW": [8.2, 8.8, 9.3], "RPBE": [5.9, 6.9, 7.7], "range": [3.3, 2.7, 2.3], "range_without_RPBE": [1.0, 0.8, 0.7]}}, "from_the_gas": {"about": "Of an ideal gas that is trapped at every collision, and then either leaves or takes this step, on 15 sites a nm².", "collisions_per_site_and_s_at_10_Pa": [4300.0, 3900.0, 3600.0], "log10_chance_per_collision": {"rev-vdW-DF2": [0.0, 0.0, 0.0], "r²SCAN+rVV10": [0.0, 0.0, 0.0], "optB88-vdW": [0.0, 0.0, 0.0], "RPBE": [-23.7, -21.0, -19.1], "range": [23.7, 21.0, 19.1], "range_without_RPBE": [0.0, 0.0, 0.0]}}}, "in_rev-vdW-DF2": {"apart": {"Ru(acac)2(CO)2*": "Ru to 1 Ru; O to 1 Ru (×2); O to 1 Si; C to 2 Ru"}, "along_the_path": {"before": {"eV_against_the_top_on_the_structures_mesh": -0.4, "parting_C16–H17_Å": 1.12, "bonded": "Ru to 1 Ru; O to 1 Ru (×2); O to 1 Si; C to 2 Ru"}, "top": {"eV_against_the_top_on_the_structures_mesh": 0.0, "parting_C16–H17_Å": 1.5, "bonded": "Ru to 1 Ru; O to 1 Ru (×2); H to 1 Ru; O to 1 Si; C to 1 Si; C to 2 Ru"}, "after": {"eV_against_the_top_on_the_structures_mesh": -0.25, "parting_C16–H17_Å": 2.55, "bonded": "Ru to 1 Ru; O to 1 Ru (×2); H to 1 Ru; O to 1 Si; C to 1 Si; C to 2 Ru"}}, "at_the_top": {"bonds_to_the_slab_Å": {"Ru1–Ru(s)": [2.89], "O7–Ru(s)": [2.33], "H17–Ru(s)": [1.78], "O21–Si(l)": [1.81], "C22–Si(l)": [2.1], "C30–Ru(s)": [1.91, 2.49], "O31–Ru(s)": [2.35]}, "own_bonds_Å": {"C2–C6": 1.49, "Ru1–O7": 2.09, "C6–O7": 1.31, "C6–C8": 1.4, "C8–C10": 1.41, "C10–C11": 1.5, "Ru1–O15": 2.06, "C10–O15": 1.28, "C16–C20": 1.38, "Ru1–O21": 2.23, "C20–O21": 1.39, "C20–C22": 1.48, "C22–C24": 1.46, "C24–C25": 1.5, "Ru1–O29": 2.08, "C24–O29": 1.26, "Ru1–C30": 2.19, "C30–O31": 1.22, "Ru1–C32": 1.83, "C32–O33": 1.16}, "bader_charge_e": -1.28, "bader_charges_e": {"Ru1": 1.18, "C2": -0.01, "C6": 0.67, "O7": -1.09, "C8": -0.04, "C10": 0.76, "C11": 0.02, "O15": -1.07, "C16": -0.03, "C20": 0.47, "O21": -1.3, "C22": -0.4, "C24": 0.83, "C25": 0.01, "O29": -1.07, "C30": 0.59, "O31": -1.11, "C32": 0.97, "O33": -1.11}, "work_function_eV": {"the_layer_alone": 4.97, "with_it": 3.93}, "wavenumbers_cm-1": "668i 47 49 60 64 68 76 83 85 100 108 110 127 141 159 181 192 215 229 242 248 256 260 281 283 296 301 306 315 378 401 426 439 440 453 460 520 524 531 541 554 576 588 607 609 633 656 672 751 781 832 896 914 930 940 963 964 991 995 1000 1012 1015 1016 1132 1178 1191 1214 1251 1289 1307 1337 1348 1349 1382 1396 1402 1410 1419 1422 1425 1499 1526 1531 1542 1574 1979 2655 2935 2954 2958 2997 3001 3014 3031 3044 3051 3055 3107 3131", "structure_Å": "Ru1 0.00 0.00 2.97; C2 -0.66 4.29 2.73; H3 -1.57 4.54 2.12; H4 -0.65 5.00 3.56; H5 0.22 4.45 2.08; C6 -0.72 2.88 3.20; O7 -0.39 1.95 2.34; C8 -1.17 2.65 4.51; H9 -1.44 3.55 5.06; C10 -1.38 1.43 5.17; C11 -2.10 1.41 6.49; H12 -1.52 0.83 7.22; H13 -3.07 0.89 6.36; H14 -2.29 2.42 6.87; O15 -1.02 0.28 4.74; C16 -3.93 -1.88 2.80; H17 -4.51 -2.07 1.43; H18 -4.52 -0.98 3.02; H19 -4.31 -2.82 3.22; C20 -2.56 -1.73 2.66; O21 -2.08 -0.48 2.31; C22 -1.62 -2.85 2.54; H23 -2.15 -3.82 2.53; C24 -0.48 -2.90 3.45; C25 -0.07 -4.22 4.04; H26 -0.34 -5.05 3.38; H27 1.00 -4.23 4.26; H28 -0.62 -4.36 4.99; O29 0.20 -1.90 3.79; C30 1.43 -1.04 1.68; O31 2.26 -1.83 2.08; C32 1.60 0.59 3.64; O33 2.58 1.00 4.09; Ru(s) 0.44 -0.47 0.16; Ru(s) -0.83 1.95 0.05; Ru(s) -5.40 -2.10 -0.11; Si(l) -2.07 -0.21 0.53; Si(l) -0.86 -2.73 0.58; Ru(s) 1.78 -2.86 0.02"}}, "notes": ["In RPBE the reactant lies above the free molecule at this structure, so barriers and rates from that state mean little there."], "doubts": ["Some of these results are doubtful; see the notes after them."], "notes_on_the_results": {"doubts": ["In rev-vdW-DF2 1 of 5 starts of Ru(acac)2(CO)2* on the clean face didn't stay as they were. The lowest of those became Ru(acac)2(CO)* + CO*, 0.40 eV below the given state, which may be short-lived."]}, "run_times": ["a search for a fragment's layers with the learned potential PET-MAD (140 atoms): 3,524 s on 16 vCPUs (Intel Xeon).", "anneals by molecular dynamics, and relaxations with a learned potential, and not DFT (110 atoms): 104 s on one shared H100.", "relaxations with a learned potential, and not DFT (110 atoms): 2 s on one shared H100.", "rev-vdW-DF2 relaxation of a slab in our DFT code, 2 runs (110 atoms): 176 to 460 s each on 16 vCPUs (Intel Xeon).", "rev-vdW-DF2 single point on a slab in our DFT code, with a search for lower electronic states, 4 runs (110 to 143 atoms): 123 to 1,407 s each on 16 vCPUs (AMD EPYC, Intel Xeon).", "a search for a fragment's poses with the learned potential PET-MAD (143 atoms): 2,691 s on 16 vCPUs (AMD EPYC).", "a search for a step's saddles with the learned potential PET-MAD (143 atoms): 1,902 s on 16 vCPUs (Intel Xeon).", "rev-vdW-DF2 search for a saddle and its ends in our DFT code, with the learned potential PET-MAD choosing the steps (143 atoms): 12,512 s on 16 vCPUs (AMD EPYC).", "r²SCAN+rVV10 single point on a slab in our DFT code, with a search for lower electronic states, 2 runs (110 to 143 atoms): 352 to 1,504 s each on 16 vCPUs (AMD EPYC, Intel Xeon).", "optB88-vdW single point on a slab in our DFT code, with a search for lower electronic states, 2 runs (110 to 143 atoms): 72 to 163 s each on 16 vCPUs (AMD EPYC, Intel Xeon).", "RPBE single point on a slab in our DFT code, with a search for lower electronic states, 2 runs (110 to 143 atoms): 66 to 84 s each on 16 vCPUs (AMD EPYC).", "rev-vdW-DF2 force constants of an adsorbate by finite differences in our DFT code, 6 runs (143 atoms): 1,765 to 3,197 s each on 16 vCPUs (AMD EPYC, Intel Xeon)."]}